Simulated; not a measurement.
{"subject": "Segregation of Cl in place of Ti to the coincidence interface of C54 TiSi2(001) with Ti-terminated TiN(111)", "series": ["Guests in place of Ti at the coincidence interface of C54 TiSi2(001) with Ti-terminated TiN(111), in which the guest changes", "Cl in place of Ti at the interfaces of TiSi2 (C54), in which the other material or the faces that meet changes"], "method": "Plane-wave PAW r²SCAN, at a cutoff of 510 eV, with no spin–orbit coupling, zero-point energy or entropy. The periodic cell has 259 sites and one guest for every 1.38 nm² of the interface, 12.6 Å from its images. Its size is fixed, and its second interface, whose atoms are held, is 13.0 Å away across the TiSi2. The learned potential PET-MAD proposed forms at the interface from 61 starts. r²SCAN relaxed 6 of those forms, mostly the likeliest to be lowest. The perfect crystal, in a cell of 96 sites, was searched likewise. Throughout, the perfect crystal included, the guest replaces one Ti atom. It may prefer another sort of site, which isn't compared here. A guest beside a vacancy wasn't tried, and a large one may lie lower there. Nor was it tried on the sites of the TiN or inside that, where it may lie lower. Relaxations ran to 0.015 eV/Å, looser than the program's default, on 4 k-points with a Gaussian smearing of 0.25 eV. Each energy is a single point on 19 k-points, at a smearing of 0.15 eV, with a search for lower electronic states, extrapolated to no smearing. In those the program solves a few k-points and interpolates to the rest, which isn't its default, and the search's trials take a coarser mesh. The other cells' meshes are about as dense. The other methods are such single points on r²SCAN's lowest structures, scaled to their own volume of TiSi2: PBEsol (480 eV, lengths × 0.996) and RPBE (480 eV, lengths × 1.0114). Neighbours are an element's atoms up to 1.25 times as far as its nearest. A segregation energy is a form's energy less that of the guest's lowest form in the perfect crystal, so a negative one means that the interface binds it. Whether the guest would dissolve or precipitate isn't tested.", "known_errors": "In our tests on 6 cases at interfaces, twice the area moved the lowest segregation energy by 0.04 eV on average (8% of the mean size, and at most 0.11 eV), and the change in the work of separation by 0.07 eV on average (8% of the mean size, and at most 0.18 eV). Harder searches on other potentials found a form over 0.05 eV lower, in the bulk or at the interface, in none of 20 random cases, and on the faces in 4 of 20. None of those tests had a compound wire or SiO2. ", "lab_check": "Too few measurements could be compared to pass or fail our segregation energies at interfaces. Against the only one, a loosely measured enthalpy at Al's interface with Al₂O₃, r²SCAN bound the guest too weakly, by 57% of the measured size.", "clean_interface": {"method": "r²SCAN", "surface_cells_of_wire_and_partner": [7, 19], "angle_between_their_shortest_lattice_vectors_deg": 4.2, "wire_strain_percent": 0, "partner_principal_strains_percent": [-3.1, -3.6], "wire_thickness_A": 13.0, "partner_thickness_A": 9.7, "wire_atoms_in_a_full_layer": 21, "wire_atoms_added_at_the_interface": 0, "wires_outer_layers": [{"atoms": 21, "spacing_from_the_partners_first_layer_A": 2.31}], "pairs_across_the_interface": {"Si-N": {"shortest_A": 3.43}, "Si-Ti": {"shortest_A": 2.47, "within_3.25_A": {"pairs_per_nm2": 26.2, "mean_A": 2.76}}, "Ti-N": {"shortest_A": 3.65}, "Ti-Ti": {"shortest_A": 2.58, "within_3.84_A": {"pairs_per_nm2": 21.8, "mean_A": 3.21}}}, "work_of_separation_J_m2": 3.96, "work_of_parting_one_layer_within_the_wire_J_m2": 2.94, "doubts": ["Some of these results are doubtful; see the notes after them."], "found_by": "learned potentials' searches over translations and the number of the wire's formula units, with the lowest forms relaxed in r²SCAN. The orientation and termination were chosen, and the interface was kept sharp.", "notes_on_the_results": {"doubts": ["It has an electronic state 0.27 eV a cell below the one in which it was relaxed."]}}, "doubts": ["Some of these results are doubtful; see the notes after them."], "in_the_perfect_crystal": [{"form": "in place of Ti", "r²SCAN": {"site_without_the_guest": {"neighbours": "10 Si at a mean 2.67 Å and 4 Ti at a mean 3.19 Å", "Voronoi_volume_A3": 14.0}, "guest_off_that_site_A": 1.08, "guest_to_neighbours_A": {"Si": [2.23, 2.23], "Ti": [2.61, 2.61]}, "guest_Voronoi_volume_A3": 16.1, "largest_move_of_the_host_A": 0.53, "guest_Bader_charge_e": -0.96, "guest_Hirshfeld_moment_muB": 0.0}, "PBEsol": {"guest_Hirshfeld_moment_muB": 0.0}, "RPBE": {"guest_Hirshfeld_moment_muB": 0.0}}], "at_the_interface": [{"form": "in place of Ti, 0.5 Å from the plane (the roomiest site)", "such_places_per_nm2": 0.73, "r²SCAN": {"site_without_the_guest": {"neighbours": "8 Si at a mean 2.73 Å and 2 Ti at a mean 2.80 Å", "Voronoi_volume_A3": 15.4}, "guest_off_that_site_A": 1.38, "guest_to_neighbours_A": {"Ti": [2.28, 2.47, 2.52], "Si": [2.85, 2.85, 2.99, 3.16, 3.4, 3.48, 3.5, 3.54]}, "guest_Voronoi_volume_A3": 17.9, "largest_move_of_the_host_A": 0.99, "guest_Bader_charge_e": -0.83, "guest_Hirshfeld_moment_muB": 0.0, "segregation_energy_eV": -3.89}, "PBEsol": {"guest_Hirshfeld_moment_muB": 0.0}, "RPBE": {"guest_Hirshfeld_moment_muB": 0.0}}, {"form": "in place of Ti, 0.6 Å from the plane", "such_places_per_nm2": 0.73, "r²SCAN": {"site_without_the_guest": {"neighbours": "8 Si at a mean 2.73 Å and 2 Ti at a mean 2.80 Å", "Voronoi_volume_A3": 15.3}, "guest_off_that_site_A": 1.33, "guest_to_neighbours_A": {"Ti": [2.27, 2.45, 2.6], "Si": [2.76, 2.8, 2.95, 3.12, 3.45], "N": [2.96]}, "guest_Voronoi_volume_A3": 17.7, "largest_move_of_the_host_A": 0.94, "guest_Bader_charge_e": -0.8, "guest_Hirshfeld_moment_muB": 0.0, "segregation_energy_eV": -3.55}}, {"form": "off its site, 0.6 Å from the plane, with one Ti site left empty 1.6 Å away", "such_places_per_nm2": 0.73, "r²SCAN": {"site_without_the_guest": {"neighbours": "8 Si at a mean 2.71 Å and 4 Ti at a mean 2.99 Å", "Voronoi_volume_A3": 15.0}, "guest_off_that_site_A": 1.62, "guest_to_neighbours_A": {"Ti": [2.35, 2.36, 2.65], "Si": [2.78, 3.04, 3.07, 3.09, 3.22, 3.4], "N": [3.17, 3.43, 3.46]}, "guest_Voronoi_volume_A3": 17.8, "largest_move_of_the_host_A": 1.47, "guest_Bader_charge_e": -0.84, "guest_Hirshfeld_moment_muB": 0.0, "segregation_energy_eV": -3.31}}, {"form": "in place of Ti, 0.5 Å from the plane", "such_places_per_nm2": 0.73, "r²SCAN": {"site_without_the_guest": {"neighbours": "8 Si at a mean 2.67 Å and 6 Ti at a mean 3.12 Å", "Voronoi_volume_A3": 14.8}, "guest_off_that_site_A": 1.08, "guest_to_neighbours_A": {"Ti": [2.32, 2.38, 2.44], "Si": [2.87, 2.88, 3.05, 3.07, 3.25, 3.34, 3.39, 3.46]}, "guest_Voronoi_volume_A3": 17.6, "largest_move_of_the_host_A": 1.07, "guest_Bader_charge_e": -0.84, "guest_Hirshfeld_moment_muB": 0.0, "segregation_energy_eV": -3.28}}, {"form": "in place of Ti, 0.6 Å from the plane", "such_places_per_nm2": 0.73, "r²SCAN": {"site_without_the_guest": {"neighbours": "8 Si at a mean 2.69 Å and 5 Ti at a mean 3.05 Å", "Voronoi_volume_A3": 14.8}, "guest_off_that_site_A": 1.34, "guest_to_neighbours_A": {"Ti": [2.37, 2.37, 2.43], "Si": [2.91, 2.94, 2.96, 3.11, 3.13, 3.47, 3.52, 3.61], "N": [3.25, 3.32, 3.36]}, "guest_Voronoi_volume_A3": 17.4, "largest_move_of_the_host_A": 1.3, "guest_Bader_charge_e": -0.85, "guest_Hirshfeld_moment_muB": 0.0, "segregation_energy_eV": -3.18}}, {"form": "in place of Ti, 0.6 Å from the plane", "such_places_per_nm2": 0.73, "r²SCAN": {"site_without_the_guest": {"neighbours": "8 Si at a mean 2.71 Å and 4 Ti at a mean 2.98 Å", "Voronoi_volume_A3": 15.0}, "guest_off_that_site_A": 1.21, "guest_to_neighbours_A": {"Ti": [2.3, 2.45, 2.47], "Si": [2.74, 2.94, 2.99, 3.05, 3.23, 3.41], "N": [2.93]}, "guest_Voronoi_volume_A3": 17.7, "largest_move_of_the_host_A": 1.07, "guest_Bader_charge_e": -0.82, "guest_Hirshfeld_moment_muB": 0.0, "segregation_energy_eV": -3.03}}], "lowest_form": {"segregation_energy_eV": {"r²SCAN": -3.89, "PBEsol": -3.52, "RPBE": -3.63}, "agreement": "The methods agree on the sign. In r²SCAN, PBEsol and RPBE the interface binds the guest. They span 0.37 eV, or 10% of the largest."}, "cohesion": {"method": "The cell is parted between its two materials by 13 Å of vacuum, with a dipole correction, and relaxed. The change in the work of separation is the guest's energy on the faces less that in its lowest form at the interface (Rice and Wang's measure), so a positive one strengthens it and a negative one embrittles it. This is ideal brittle parting, with no plasticity, and it matters only as far as the guest gathers there. r²SCAN relaxed 2 of the potential's forms on the faces. The two materials stay joined at the cell's second interface.", "lab_check": "This sort missed its lab check, of the sign of a guest's effect on adhesion. With the guest in the lowest form that counted on either face, r²SCAN (in some cases r²SCAN+rVV10) had the right sign in 12 of 13 cases where it lowers a measured adhesion, and in 6 of 11 where it raises one (3 of 11 before we found values on oxides' faces unsound, and stopped counting them). With the guest kept on the wire's face those were 9 of 13 and 9 of 11. Most of the measurements are loose, and a bare face can be far more reactive than a real one.", "doubts": ["Some of these results are doubtful; see the notes after them."], "with_the_guest_on_the_face_of_the_wire": {"form": "2.4 Å beyond the outermost plane of the face of TiSi2, with one Ti site left empty 5.1 Å away", "r²SCAN": {"site_without_the_guest": {"neighbours": "8 Si at a mean 2.69 Å and 2 Ti at a mean 3.16 Å"}, "guest_off_that_site_A": 5.14, "guest_to_neighbours_A": {"Ti": [2.27]}, "largest_move_of_the_host_A": 0.39, "guest_Bader_charge_e": -0.65, "guest_Hirshfeld_moment_muB": 0.0, "change_in_work_function_eV": 0.54, "segregation_energy_eV": -6.97}, "PBEsol": {"guest_Hirshfeld_moment_muB": 0.0}, "RPBE": {"guest_Hirshfeld_moment_muB": 0.0}, "change_in_work_of_separation_eV_per_guest": {"r²SCAN": -3.08, "PBEsol": -2.95, "RPBE": -3.12}, "at_this_coverage": {"r²SCAN": {"J_m2": -0.36, "percent_of_the_clean_work": -9.1}}, "agreement": "The methods agree on the sign. In r²SCAN, PBEsol and RPBE it lowers the work of this parting, which isn't the easiest. They span 0.17 eV, or 5% of the largest."}, "with_the_guest_on_the_face_of_the_other_material": {"form": "1.8 Å beyond the outermost plane of the face of TiN, with one Ti site left empty on the other face", "r²SCAN": {"site_without_the_guest": {"neighbours": "8 Si at a mean 2.69 Å and 2 Ti at a mean 3.16 Å"}, "guest_to_neighbours_A": {"Ti": [2.49, 2.49, 2.49], "N": [3.42, 3.42, 3.42]}, "largest_move_of_the_host_A": 0.4, "guest_Bader_charge_e": -0.81, "guest_Hirshfeld_moment_muB": 0.1, "change_in_work_function_eV": -0.07, "segregation_energy_eV": -7.83}, "PBEsol": {"guest_Hirshfeld_moment_muB": 0.08}, "RPBE": {"guest_Hirshfeld_moment_muB": 0.09}, "change_in_work_of_separation_eV_per_guest": {"r²SCAN": -3.94, "PBEsol": -4.02, "RPBE": -3.9}, "at_this_coverage": {"r²SCAN": {"J_m2": -0.46, "percent_of_the_clean_work": -11.6}}, "agreement": "The methods agree on the sign. In r²SCAN, PBEsol and RPBE it lowers the work of separation of the interface. They span 0.12 eV, or 3% of the largest."}, "notes_on_the_results": {"doubts": ["In r²SCAN, PBEsol and RPBE, on the faces, the cell without the guest is magnetic, and the guest can change its moments.", "The clean TiSi2 parts more easily within itself, so this isn't where the joint would break, and its own atoms may also gain by staying on the other face."]}}, "structure": {"about": "The lowest form at the interface, relaxed in r²SCAN, in Å, from the guest outwards. The interface is normal to z.", "cell": [[11.873, 4.132, 0.0], [2.315, 12.397, 0.0], [-0.488, -0.307, 22.745]], "atoms": "Cl 0.00 0.00 0.00; Ti -1.32 -0.65 1.74; Ti 0.36 1.80 1.65; Ti 1.62 -0.80 1.76; Si 1.83 -2.16 -0.29; Si 1.99 1.96 -0.60; Si -0.09 -0.77 -2.88; Si -1.40 2.79 -0.48; N -1.13 1.03 2.86; N 0.12 -1.57 2.87; Ti -0.05 1.97 -2.73; Si -1.35 -3.08 -0.48; Si -3.31 0.95 -0.49; N 1.72 0.84 2.92; Si 2.16 0.49 -2.72; Si -2.30 0.44 -2.65; Ti -2.53 2.00 1.73; Ti 0.06 -3.25 1.71; Ti 3.61 -0.06 -0.70; Si -3.54 -1.67 -0.47; Ti 3.24 1.51 1.77; Ti 0.24 0.08 4.12; Ti 2.31 -2.19 -2.75; N -2.77 -1.38 2.92; Ti 0.80 4.14 -0.75; Ti -2.44 -2.26 -2.81; Ti -4.11 -0.40 1.69; N 0.50 3.43 2.89; Ti -2.86 -3.03 1.73; N 3.00 -1.83 2.90; Si -0.12 -3.57 -2.84; Ti 0.88 -4.44 -0.74; Ti -0.90 4.32 1.69; Ti 2.91 -3.52 1.67; Ti 2.03 4.13 1.68; Ti -2.63 0.30 4.12; Ti -1.36 -2.31 4.11; Si -2.48 3.28 -2.74; Si 2.28 3.39 -2.78; Si 4.09 -2.72 -0.52; Ti 4.49 -1.11 1.76; Si 4.28 2.50 -0.27; Si -0.14 0.54 -4.94; Ti -1.01 2.68 4.12; Ti 1.51 -2.53 4.12; N -3.99 1.23 2.92; N -1.46 -3.99 2.85; Ti 1.86 2.47 4.11; Ti 3.11 -0.15 4.13; N -2.39 3.65 2.91; N 1.41 -4.19 2.90; Ti -3.88 3.56 -0.68; Ti -0.10 -2.19 -4.98; N 3.38 3.19 2.91; Si 2.30 -0.81 -4.91; N 4.64 0.58 2.89; Si -0.23 4.71 -2.90; Si 4.70 -0.78 -2.84; Si -2.43 -0.80 -4.95; N -1.25 -0.64 5.39; Si -4.72 -0.85 -2.87; Ti -3.64 -4.30 -0.77; N 0.37 1.75 5.40; N 1.63 -0.87 5.40; Ti 2.26 1.92 -4.88; Ti 4.62 1.97 -2.84; Ti -2.48 1.90 -4.89; Ti -4.85 1.88 -2.71; Si -1.42 -5.68 -0.95; Si -0.08 3.31 -4.92; Ti -1.61 -5.64 1.55; Si 2.32 -4.92 -2.76; Si 3.17 5.29 -0.48; Si -2.47 -4.94 -2.92; N -2.50 1.97 5.39; Ti -4.26 -2.11 4.08; N 0.02 -3.26 5.38; Ti -3.89 2.91 4.11; Ti -0.10 -4.93 4.08; N -5.63 -1.17 2.87; N -4.37 -3.76 2.88; N 3.25 1.52 5.39; Si 2.25 -3.59 -4.92; Si 4.60 -3.66 -2.76; Ti 4.87 3.93 1.73; Si -5.75 -2.85 -1.02; Ti 0.61 5.09 4.08; Ti -5.75 -2.83 1.53; Si -2.49 -3.57 -5.00; Ti 4.39 -2.75 4.14; Ti 4.75 2.24 4.10; Si -4.79 -3.64 -2.98; Si 4.61 0.55 -4.94; N -4.13 -0.44 5.37; N 2.11 5.81 2.83; N -2.87 -3.05 5.37; Ti -1.12 1.02 6.68; Ti 0.12 -1.59 6.66; Ti -5.50 0.53 4.10; Ti -2.95 -4.71 4.09; Ti 1.74 0.80 6.66; Si -4.88 0.54 -4.93; N -0.88 4.35 5.39; Si -0.05 -4.95 -4.96; N 2.89 -3.47 5.39; Ti 2.25 6.02 -2.86; N 1.99 4.14 5.39; Si 4.58 4.66 -2.73; Ti 4.65 -2.24 -4.90; N 4.51 -1.09 5.40; Si 2.22 4.65 -4.97; Ti 1.10 -0.13 -7.07; Si -2.56 4.64 -4.89; Ti -4.47 -5.44 1.78; Ti 3.49 4.86 4.11; Ti -4.83 -2.19 -5.01; Si -1.26 1.25 -7.09; Ti -2.75 -1.37 6.63; Ti 6.10 4.09 -0.75; Si -1.33 -1.50 -7.11; Ti 0.49 3.42 6.69; Si 1.04 2.57 -7.03; Ti 3.02 -1.80 6.70; Si 4.70 3.35 -4.95; Si -4.83 3.28 -4.90; N -3.07 -6.39 2.87; Ti 3.66 6.55 1.70; Si 1.15 -2.88 -7.06; Ti -4.00 1.24 6.63; Ti -1.47 -3.99 6.64; N 0.23 0.07 7.90; Si -5.92 -5.28 -0.38; N -1.59 -5.65 5.38; Si 3.50 1.30 -7.04; Ti -2.39 3.63 6.68; Si 3.45 -1.53 -7.03; Ti -3.67 -0.13 -7.10; Ti 1.40 -4.21 6.67; N 5.00 5.60 2.89; Si -4.02 -6.97 -0.41; Ti 3.36 3.19 6.66; Ti 4.63 0.57 6.68; Ti -1.32 3.99 -7.02; N 4.86 3.91 5.37; N -2.66 0.30 7.84; N -1.37 -2.31 7.87; Ti -1.26 -4.24 -7.08; N -5.75 -2.83 5.38; Si -3.73 2.58 -7.05; N 1.51 -2.55 7.88; N -1.00 2.69 7.92; Ti -2.46 -6.34 -4.99; Ti -4.86 -6.33 -2.75; Ti -5.86 -4.48 4.12; N 1.87 2.48 7.87; Si -3.61 -2.85 -7.12; N 3.13 -0.17 7.94; Si -4.82 -5.02 -4.98; Si 5.38 6.69 -0.49; Ti -5.62 -1.16 6.64; Ti -4.37 -3.78 6.63; Ti 3.45 4.00 -7.09; N -4.47 -5.44 5.39; Ti 3.49 -4.29 -7.03; Si 1.10 5.39 -7.07; N -5.98 -6.15 2.94; Ti 4.63 6.05 -4.91; Ti 2.10 5.81 6.67; N -4.25 -2.11 7.84; Ti -1.34 -0.62 9.06; N 3.60 6.53 5.38; N -3.87 2.90 7.86; Ti 6.56 6.29 1.72; Ti 0.41 1.75 9.08; Ti 1.56 -0.89 9.09; N -0.08 -4.91 7.92; Si 1.12 1.24 -9.22; Ti -1.26 -0.13 -9.31; Si 1.09 -1.55 -9.21; Ti -4.58 -7.10 4.14; N 0.60 5.09 7.93; N 4.74 2.23 7.86; N 4.38 -2.75 7.93; Si 5.78 2.62 -7.12; N -5.50 0.51 7.83; N -2.98 -4.73 7.84; Si -1.37 2.65 -9.16; Ti -2.52 1.92 9.10; Ti 0.01 -3.19 9.11; Ti 3.21 1.51 9.04; Ti -3.08 -6.38 6.67; Si -1.21 -2.87 -9.24; Si -3.66 -5.63 -7.08; Ti 3.45 -0.11 -9.13; Ti 5.11 7.26 4.11; Ti -2.88 -3.07 8.93; N 3.52 4.83 7.86; Ti -4.14 -0.44 9.07; Ti 4.97 5.59 6.64; Ti -6.08 -7.76 1.72; Ti 1.08 3.97 -9.13; Si -3.64 1.28 -9.25; Si -3.70 -1.52 -9.27; Ti 1.11 -4.27 -9.16; Ti 2.87 -3.53 9.09; Ti 2.04 4.15 9.08; Si 3.41 2.62 -9.25; Ti -6.03 -4.25 -7.04; Ti -0.92 4.35 9.19; Si 3.54 -2.88 -9.13; Ti 4.56 -1.08 9.19; Si 3.41 6.73 -7.05; N 6.48 6.32 5.37; Si 5.86 5.38 -7.10; Ti -3.70 4.00 -9.22; N 6.61 7.98 2.88; Ti -1.58 -5.60 9.09; N -5.87 -4.48 7.89; Ti -3.63 -4.26 -9.25; Si -1.32 -5.66 -9.17; Ti -5.99 -6.16 6.69; Si 5.90 1.22 -9.19; Ti 4.94 3.87 9.05; Ti -5.73 -2.78 9.09; Si 3.45 5.42 -9.21; N -6.08 -7.82 5.40; Si -0.28 -1.26 11.24; Ti -0.22 1.93 -11.24; Ti -4.48 -5.41 9.03; Si 1.92 0.38 11.28; N -4.59 -7.10 7.90; Si -5.98 -7.03 -7.03; Si -3.01 0.32 11.27; Ti 5.80 4.01 -9.32; Ti 2.45 -2.11 -11.24; Ti 3.61 6.44 9.12; Ti -2.41 -2.06 -11.33; Si 1.58 2.97 11.30; N 5.06 7.24 7.88; Si -0.13 -3.73 -11.35; Si -0.17 4.65 -11.09; Si -2.97 3.15 11.26; Si -3.65 -7.01 -9.12; Si 4.74 -0.73 -11.10; Ti 6.59 7.98 6.65; Si -6.01 -5.67 -9.13; Ti 4.76 1.94 -11.28; Si -5.32 -1.17 11.23; Ti -4.93 1.83 -11.32; Si 2.32 -4.75 -11.35; Si 4.25 -3.98 11.25; Si 3.87 4.47 11.26; Ti 6.49 6.33 8.93; Si -2.98 -5.21 11.25; Si 5.74 6.75 -9.23; Ti 2.15 6.03 -11.26; Si -5.27 -3.98 11.26; Ti -6.09 -7.85 9.05; Ti -4.83 -6.31 -11.26"}, "notes_on_the_results": {"doubts": ["A form that counts at the interface moves three or more of the host's atoms by over 0.6 Å in this narrow cell, so its energy may depend on the coverage. ", "In r²SCAN, PBEsol and RPBE, at the interface, the cell without the guest is magnetic, which may be an artefact."]}, "run_times": ["relaxations with the learned potential PET-MAD, which propose the guest's sites, 3 runs (96 to 259 atoms): 111 to 899 s each on 16 vCPUs (AMD EPYC, Intel Xeon).", "r²SCAN relaxation, 11 runs (96 atoms): 71 to 237 s each on 8 vCPUs (AMD EPYC, Intel Xeon).", "r²SCAN single point, with a search for lower electronic states, in the DFT code, 2 runs (96 atoms): 318 to 706 s each on 8 vCPUs (AMD EPYC, Intel Xeon).", "PBEsol stresses of the perfect crystal, for its lattice, in the DFT code (6 atoms): 76 s on 16 vCPUs (AMD EPYC).", "PBEsol single point, with a search for lower electronic states, in the DFT code, 2 runs (96 atoms): 182 to 237 s each on 8 vCPUs (AMD EPYC, Intel Xeon).", "RPBE stresses of the perfect crystal, for its lattice, in the DFT code (6 atoms): 59 s on 16 vCPUs (AMD EPYC).", "RPBE single point, with a search for lower electronic states, in the DFT code, 2 runs (96 atoms): 126 to 148 s each on 8 vCPUs (AMD EPYC).", "r²SCAN relaxation, 6 runs (259 atoms): 18 to 115 s each on one H200.", "r²SCAN relaxation, 11 runs (259 atoms): 418 to 1,445 s each on 16 vCPUs (AMD EPYC, Intel Xeon).", "r²SCAN single point, with a search for lower electronic states, in the DFT code, 8 runs (259 atoms): 99 to 159 s each on one H200.", "PBEsol single point, with a search for lower electronic states, in the DFT code, 3 runs (259 atoms): 117 to 216 s each on one H200.", "RPBE single point, with a search for lower electronic states, in the DFT code, 3 runs (259 atoms): 75 to 159 s each on one H200.", "r²SCAN single point, with a search for lower electronic states, in the DFT code, 2 runs (259 atoms): 94 to 112 s each on one H100.", "PBEsol single point, with a search for lower electronic states, in the DFT code, 2 runs (259 atoms): 204 to 210 s each on one H100.", "RPBE single point, with a search for lower electronic states, in the DFT code, 2 runs (259 atoms): 57 to 76 s each on one H100."]}